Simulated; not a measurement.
{"formula": "SrMgB2O5", "space_group": "P2_1/c", "property": "point defect", "of": {"defect": "F on O's site", "site": ["O", "4e", 0.1281, 0.1817, 0.8845]}, "method": {"name": "r²SCAN supercell at one k-point, searched from several starting structures in PBEsol, corrected for its size, and set against HSE06's band edges", "program": "VASP 6.6.1, with our DFT code for the band edges and the permittivity, and pydefect 0.10.1 for the correction"}, "notes": ["The remaining notes are on the crystal's structure and ground state.", "The gap in r²SCAN is typically 20 to 30% too narrow, by our tests."], "caution": "Some of these results are doubtful; see the notes after them.", "values": {"host_band_gap_eV": 6.62, "stable_charges": [1, -1], "transition_levels": [{"charges": "+1/-1", "above_valence_band_eV": 4.68, "below_conduction_band_eV": 1.95}], "formation_energy_with_fermi_level_at_valence_band_top_eV": {"+1": -2.41, "0": 2.84, "-1": 6.94}, "formation_energy_with_fermi_level_in_mid_gap_eV": 0.9, "growth_for_these_energies": {"favours_the_defect": "most", "chemical_potentials_from_elements_at_0_K_eV": {"F": -5.09, "O": -4.36}, "in_equilibrium_with": ["solid Mg₂B₂O₅ from the Materials Project", "solid SrB₄O₇ from the Materials Project", "solid Sr₂Mg(BO₃)₂ from the Materials Project", "solid SrB₆ from the Materials Project", "solid Sr₃B₆O₁₁F₂ from the Materials Project"]}}, "structure": {"cell": {"a": 6.466, "b": 5.333, "c": 12.036, "beta": 102.59}, "sites": [["Sr", "4e", 0.1852, 0.1097, 0.1905], ["Mg", "4e", 0.347, 0.5857, 0.3945], ["B", "4e", 0.183, 0.0904, 0.4325], ["B", "4e", 0.3558, 0.6334, 0.1172], ["O", "4e", 0.1281, 0.1817, 0.8845], ["O", "4e", 0.1514, 0.6226, 0.8699], ["O", "4e", 0.2849, 0.082, 0.5493], ["O", "4e", 0.3774, 0.6036, 0.2303], ["O", "4e", 0.3978, 0.6493, 0.5666]], "relaxed_in": "r²SCAN", "starting_structure": "a calculated one from the Materials Project"}, "ground_state": {"method": "r²SCAN", "program": "our DFT code", "energy_above_hull_meV_per_atom": 0, "magnetic_order": "none"}, "notes_on_the_results": {"notes": ["Charges from +1 to −1 were calculated, in a supercell of 144 atoms whose images lie 12.4 Å apart. There, at one mean-value k-point, away from Γ, VASP relaxed 13 defect structures with PBEsol, and then, with r²SCAN, the best at each charge that the defect held. A relaxation stops, often at its first step in the second functional, once it is predicted to gain under 4 meV more in the first or 8 meV in the second, and that gain is counted. One that runs out of steps may have up to 50 meV left. The size correction (after Kumagai and Oba) uses a static permittivity of 6.9 to 9.0 by axis. Of three sites it is on the one that is lowest at a charge of +1, by 0.11 and 1.08 eV in PBEsol. Its other charges were started only there, and on another site its levels may differ. Of the five sites that O has, only three were calculated.", "Aligned by the mean electrostatic potential, HSE06's valence-band top lies 0.85 eV below r²SCAN's, and its conduction-band bottom 0.26 eV above r²SCAN's, whose gap is 5.51 eV with the supercell's settings. Unless it is said below, a deep level stays put while those edges move, so its depth changes by that edge's shift.", "The level (+1/−1) takes more than one electron at once (negative U), and there the charge 0 lies 0.58 eV higher.", "At a charge of +1, it has 1 B at 1.44 Å, where O had 1 B at 1.36 Å and 1 Mg at 1.99 Å (of which 1 Mg is now 2.28 Å away). At a charge of −1, it has 1 Mg at 1.91 Å and 2 Sr at 2.40 to 2.51 Å, where O had 1 B at 1.36 Å, 1 Mg at 1.99 Å and 2 Sr at 2.56 to 2.68 Å (of which 1 B is now 2.61 Å away), and lies 0.4 Å off the site, and one B atom has moved 1.1 Å away from the defect's site.", "F₂ and O₂ are taken as no richer than at 1000 K and 1 bar, and all else is at 0 K. With the Fermi level less than 2.41 eV above the valence-band top its energy is below zero, so it would form until it had pushed the Fermi level back.", "Only the nearest neighbours are listed, so longer bonds may be left out. HSE06 often makes so wide a gap too narrow, by a few tenths of an eV or, in the widest, by over 2 eV, so levels may lie further from one edge or both than is given, and one just inside the true gap may be missed. The edges' error also passes into the formation energies of charged states, and of those with a shallow or localised carrier."], "on_the_method": {"known_error": "Twenty donors' levels were 0.15 eV from measured ones on average, but the seven deeper than 0.1 eV were 0.4 off and the worst 1.4; formation energies were 0.5 eV off for Schottky and Frenkel pairs, nearly all in halides, and a like calculation of neutral oxygen vacancies was 0.8 eV off."}}, "run_times": {"this_property": ["Our DFT code, r²SCAN single point (36 atoms, 24 k-points): 11 s on 4 vCPUs (AMD EPYC).", "Our DFT code, HSE06 single point with band energies (36 atoms, 12 k-points, bands at 2 k-points): 89 s on 16 vCPUs (AMD EPYC).", "Our DFT code, r²SCAN single point with band energies (36 atoms, 60 k-points, bands at 4 k-points): 10 s on 16 vCPUs (AMD EPYC).", "Our DFT code, r²SCAN DFPT Γ-point phonons, permittivity and Born charges with their ground state (36 atoms, 24 k-points, further k-points of its own for the field's response): 1.8 min on 16 vCPUs (AMD EPYC).", "pydefect, finite-size charge corrections, 12 runs: 2 to 3 s each on 4 vCPUs, summing to 28 s.", "Its runs, timed or not, include those on the perfect crystal, and any on an element, but not those behind its hull of competing phases."]}}